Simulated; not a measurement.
{"formula": "NaAl(AsO4)F", "space_group": "C2/c", "property": "electric field gradients and quadrupole couplings", "method": {"name": "r²SCAN", "program": "dft", "known_error": "In our tests on 74 crystals, 83 quadrupole couplings of various elements lay typically 10% from the measured ones, and within 25% four times in five, though small ones can be far off."}, "notes": ["The gradients are for atoms at rest. Vzz is the tensor's principal value of largest size. A coupling is the size of eQVzz/h, for the isotope's tabulated quadrupole moment Q (Stone, IAEA, INDC(NDS)-0833, 2021). A site's number counts its element's sites in the structure's order.", "The remaining notes are on the crystal's structure and ground state.", "The gap in r²SCAN is typically 20 to 30% too narrow, by our tests."], "structure": {"cell": {"a": 6.575, "b": 8.5, "c": 7.009, "beta": 115.5}, "sites": [["Na", "4e", 0, 0.3288, 0.25], ["Al", "4a", 0, 0, 0], ["As", "4e", 0, 0.6857, 0.25], ["O", "8f", 0.1025, 0.2028, 0.6115], ["O", "8f", 0.1994, 0.4361, 0.9157], ["F", "4e", 0, 0.066, 0.25]], "relaxed_in": "r²SCAN", "starting_structure": "a measured one from the Crystallography Open Database"}, "values": {"sites": {"Na": {"Vzz_1e21_V_per_m2": 1.38, "asymmetry": 0.25, "isotope": "23Na", "quadrupole_coupling_size_MHz": 3.47, "highest_NQR_line_MHz": 1.75}, "Al": {"Vzz_1e21_V_per_m2": 1.69, "asymmetry": 0.44, "isotope": "27Al", "quadrupole_coupling_size_MHz": 6.0, "highest_NQR_line_MHz": 1.74}, "As": {"Vzz_1e21_V_per_m2": -1.54, "asymmetry": 0.29, "Vzz_axis": "along b", "isotope": "75As", "quadrupole_coupling_size_MHz": 11.6, "highest_NQR_line_MHz": 5.89}, "O1": {"Vzz_1e21_V_per_m2": 13.5, "asymmetry": 0.19, "isotope": "17O", "quadrupole_coupling_size_MHz": 8.34, "highest_NQR_line_MHz": 2.49}, "O2": {"Vzz_1e21_V_per_m2": 13.7, "asymmetry": 0.16, "isotope": "17O", "quadrupole_coupling_size_MHz": 8.48, "highest_NQR_line_MHz": 2.53}, "F": {"Vzz_1e21_V_per_m2": 10.3, "asymmetry": 0.33}}}, "ground_state": {"method": "r²SCAN", "program": "dft", "energy_above_hull_meV_per_atom": 0, "magnetic_order": "none"}, "notes_on_the_results": {"notes": ["By Löwdin's projections, As's p orbital along the axis of Vzz holds 0.66 electrons, and the two across it 0.66 each on average. These counts move charge from anions to cations, so they compare only between sites with like neighbours, and to about 0.03 electron. In our tests an imbalance of under 0.2 electron followed the gradient poorly."]}, "run_times": {"this_property": ["r²SCAN single point with electric field gradients (16 atoms, 245 k-points): 5 s on 16 vCPUs (AMD EPYC).", "r²SCAN single point (16 atoms, 245 k-points): 8 s on 16 vCPUs (AMD EPYC).", "Together these used 3.5 vCPU-minutes."]}}